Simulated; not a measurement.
{"formula": "HgAlCl5", "space_group": "P-1", "property": "relaxed structure and formation energy", "method": {"name": "r²SCAN+rVV10", "program": "dft", "known_error": "On layered crystals in our tests, it missed measured formation enthalpies by 0.08 eV per atom and volumes by 1.9% on average. Its competing phases and elements may have used any of our builds. Put on one zero, their energies agreed within 0.13 meV per atom in nine of ten, but about one magnetic run in fifty ended in another state."}, "notes": ["The values with spin–orbit coupling rest on a further run, with no atom moved. All the others leave it out.", "The hull is built from a list of measured and predicted phases of these elements, in the same method. Most of those were relaxed by a learned potential and then loosely by DFT, which in a few left the potential's cell as it was.", "A label such as Hg1 counts that element's sites, in the structure's order.", "The formation energy is relative to solid Hg, fcc Al and Cl₂ molecules.", "Our list of phases has no other structure of this formula, so none was compared.", "The gap of a halide in r²SCAN+rVV10 is typically 25 to 35% too narrow, by our tests."], "caution": "Some of these results are doubtful; see the notes after them.", "structure": {"cell": {"a": 6.603, "b": 7.217, "c": 9.297, "alpha": 111.62, "beta": 107.08, "gamma": 86.89}, "sites": [["Hg", "1a", 0, 0, 0], ["Hg", "1b", 0, 0, 0.5], ["Al", "2i", 0.4489, 0.6275, 0.2731], ["Cl", "2i", 0.1341, 0.9385, 0.7799], ["Cl", "2i", 0.2053, 0.3649, 0.6394], ["Cl", "2i", 0.3539, 0.748, 0.0886], ["Cl", "2i", 0.3328, 0.3283, 0.1976], ["Cl", "2i", 0.3523, 0.8013, 0.4863]], "relaxed_in": "r²SCAN+rVV10", "before_relaxation": {"source": "a calculated one from the Alexandria database", "space_group": "P-1", "cell": {"a": 6.823, "b": 8.24, "c": 9.465, "alpha": 110.54, "beta": 108.88, "gamma": 93.14}, "sites": [["Hg", "1a", 0, 0, 0], ["Hg", "1b", 0, 0, 0.5], ["Al", "2i", 0.4139, 0.6595, 0.2902], ["Cl", "2i", 0.1578, 0.9729, 0.8098], ["Cl", "2i", 0.2318, 0.3066, 0.6182], ["Cl", "2i", 0.3095, 0.7426, 0.0944], ["Cl", "2i", 0.3223, 0.3855, 0.2278], ["Cl", "2i", 0.339, 0.8142, 0.4988]]}}, "values": {"formation_energy_eV_per_atom": -1.368, "energy_above_hull_meV_per_atom": 54, "cohesive_energy_eV_per_atom": 2.95, "band_gap_eV": 2.56, "gap_is_direct": true, "least_direct_gap_eV": 2.56, "density_g_per_cm3": 3.42, "volume_Å3_per_atom": 28.07, "magnetic_order": "none", "formation_energy_with_spin_orbit_eV_per_atom": -1.363, "band_gap_with_spin_orbit_eV": 2.53, "least_direct_gap_with_spin_orbit_eV": 2.53, "dimensions_of_bonding": 2, "is_polar": false, "nearest_neighbours_Å": {"Al–Cl": 2.12, "Hg–Cl": 2.35}, "neighbours": {"Hg1": "6 Cl (2 at 2.35, 2 at 2.97 and 2 at 2.99 Å, the nearest two 180° apart)", "Hg2": "6 Cl (4 at 2.68 and 2 at 2.70 Å) [HgCl₆ octahedron, angles 75 to 105°]", "Al": "4 Cl (2 at 2.12 and 2 at 2.18 Å) [AlCl₄ tetrahedron, angles 105 to 114°]", "Cl1": "2 Hg at 2.35 and 2.68 Å (135° apart)", "Cl2, Cl3, Cl4 and Cl5": "1 Al at 2.12 to 2.18 Å and 1 Hg at 2.68 to 2.99 Å (Al–Cl–Hg 116 to 151°)"}, "lowest_mixture_of_other_formulas": [{"formula": "AlCl3", "space_group": "C2/m", "share_of_atoms": 0.571, "formation_energy_eV_per_atom": -1.856, "structure_is_from": "the Materials Project"}, {"formula": "HgCl2", "space_group": "Pnma", "share_of_atoms": 0.429, "formation_energy_eV_per_atom": -0.845, "structure_is_from": "the Materials Project"}], "energy_above_that_mixture_meV_per_atom": 54}, "notes_on_the_results": {"notes": ["DFT reaches this structure both by itself and after a learned potential has taken the relaxation's first steps. No distortion of lower symmetry was looked for, except any that an order of spins or orbitals brings, so the crystal may be unstable against one.", "The crystal's relaxation moved far from the starting structure.", "Through its 6 Cl, each Hg shares corners with 2 Hg (Hg–Cl–Hg 135°) and 4 Al. Through its 4 Cl, Al shares corners with 4 Hg.", "The strongest bonds, judged by their lengths, form layers, and the shortest contact between those is Hg–Cl at 2.97 Å.", "No moments survive from a start with parallel spins.", "The band gap is direct, at Γ."]}, "run_times": {"relaxation_and_ground_state": ["The learned potential PET-MAD, first guess at the structure, which DFT may not use (14 atoms): 12 s on 4 vCPUs (AMD EPYC).", "r²SCAN+rVV10 single point, 2 runs (14 atoms, 36 k-points, spin-polarised): 8 to 14 s each on 16 vCPUs (Intel Xeon).", "r²SCAN+rVV10 single point (14 atoms, 18 k-points): 8 s on 4 vCPUs (AMD EPYC).", "r²SCAN+rVV10 relaxation, 5 runs (14 atoms): from 6 s (18 k-points, 2 steps) to 29 s (36 k-points, 14 steps) on 16 vCPUs (Intel Xeon), summing to 89 s.", "r²SCAN+rVV10 single point with band energies, 2 runs (14 atoms, 36 k-points): 9 s (bands at 7 k-points) and 15 s (bands at 104 k-points) on 16 vCPUs (Intel Xeon).", "r²SCAN+rVV10+SOC single point with band energies (14 atoms, 18 k-points, bands at 13 k-points): 14 s on 16 vCPUs (Intel Xeon).", "Together these used 41 vCPU-minutes."]}}